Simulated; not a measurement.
{"material": "amorphous Hf₀.₈Al₀.₂O₁.₃₈N₀.₃₅ on monolayer WSe₂", "family": "amorphous insulators on monolayer channels", "design": {"channel": "WSe2", "host": "Hf", "guest": "Al", "share": 0.2, "nitrogen": 0.2}, "what": "one periodic stack of amorphous Hf₀.₈Al₀.₂O₁.₃₈N₀.₃₅ and monolayer WSe₂, with two interfaces", "formula": "Al9Hf37W12H8N17O66Se24", "method": "A stack is periodic, with one perfect trigonal prismatic sheet of 12 formula units between the two faces of a film of the insulator. The film was melted and quenched alone by the learned potential PET-MAD, with every mass set to 25 u, and four hydrogens on each face, which extra anions balance (two H₂O in an oxide). Restraints kept it within 21 Å, the anions apart, and each hydrogen on an anion near its face. That potential, with D3's dispersion, laid the sheet on the film and set the stack's height. Then r²SCAN+rVV10 relaxed its atoms for up to about eight steps at Γ, and r²SCAN at one other k-point lined up the sheet and the film's middle by the potentials at their atoms. The insulator's edges are medians over 6 cells of the glass alone, which PET-MAD quenched and r²SCAN relaxed. They are from PBE0 with 1/ε∞ of exact exchange, in one snapshot of PET-MAD's zero-point and 300 K vibrations. The sheet is cut from the 2H crystal, as r²SCAN+rVV10 relaxes that. Its edges are the free sheet's in HSE06, each moved as spin–orbit coupling moves r²SCAN's. The code is our DFT code, but for the crystal, the spin–orbit shifts and the glass's ε∞, which are VASP's.", "check_against_measurements": {"summary": "This method failed its check, against 20 barriers for holes by photoemission on MoS₂ and WS₂ of one or more layers. A change of insulator was 1.31 eV off (root mean square), where 0.5 was allowed and predicting no change gives 1.28. The values were 1.0 eV off, and the worst, one each of TiO₂ and ZnO, 2.5 eV. Three changes of channel on silica were 0.95 eV off, against 0.57. Six conduction edges by internal photoemission were from 0.4 eV too low to 1.4 eV too high. These figures are from before hydrogen was tethered to the anions in the melt. The channel's gap, which the barrier for electrons subtracts, is unchecked, as are the density, the permittivity and the bonds.", "properties": {}}, "caveats": ["The barriers rest on the dipoles of the film's faces, which the potential and the assumed amount of hydrogen set, and the standard errors leave that out. The potential feels no long-range field, and nothing keeps a film unpolarised. So a stack's barriers are for the film's middle, between faces whose own can differ by 2 eV. An insulator that is grown on a sheet may meet it quite differently, and its screening of the sheet's gap isn't included.", "A stack has a gap if r²SCAN gives it over 0.3 eV at its one k-point. The others are averaged in, and the mean is unsound if they are the majority.", "By our own rule, a cell is partly crystallised if its cations' strongest Bragg peak is over half a perfect crystal's. Glassy ones have 0.15 to 0.4 of it, and some lie between.", "The hybrid's gaps of these glasses can miss those of real films by about 2 eV either way. Silica's is 9.9 eV against a measured 8.9 (Afanas'ev and Stesmans, 2000).", "The quick quench leaves defects in some films, such as molecules of water, or silicon with under four anions."], "this_stack": {"electron_barrier_ev": 1.219, "hole_barrier_ev": 1.893, "r2scan_gap_at_one_k_point_ev": 2.259}, "mean_of_all_stacks": {"electron_barrier_ev": 1.366, "hole_barrier_ev": 1.744, "percent_with_a_gap": 100.0}, "partly_crystallised": false, "strongest_bragg_peak_of_the_cations": 0.225, "closest_pair_across_without_hydrogen": {"atoms": "Se–O", "angstrom": 2.88}, "hydrogens_on_no_anion": 0, "oxygens_with_two_or_more_hydrogens": 0, "quench_ps": 13.8, "structure_from_learned_potential": {"lattice_angstrom": [[11.424, 0.0, 0.0], [-5.712, 9.894, 0.0], [0.0, 0.0, 25.333]], "sites_fractional": [["W", 0.1773, 0.6586, 0.0506], ["Se", 0.8457, 0.3274, 0.9858], ["Se", 0.8467, 0.3284, 0.1174], ["W", 0.3456, 0.995, 0.0512], ["Se", 0.0112, 0.6606, 0.9856], ["Se", 0.013, 0.6602, 0.1171], ["W", 0.1788, 0.1611, 0.0512], ["Se", 0.8458, 0.8268, 0.9867], ["Se", 0.845, 0.8263, 0.1179], ["W", 0.3454, 0.4931, 0.0508], ["Se", 0.0116, 0.1596, 0.9856], ["Se", 0.0134, 0.1617, 0.1175], ["W", 0.5131, 0.827, 0.0509], ["Se", 0.1785, 0.4928, 0.9849], ["Se", 0.1796, 0.4943, 0.1167], ["W", 0.5121, 0.327, 0.0512], ["Se", 0.178, 0.9935, 0.9858], ["Se", 0.1793, 0.9943, 0.117], ["W", 0.6789, 0.6597, 0.0518], ["Se", 0.3455, 0.3264, 0.985], ["Se", 0.3456, 0.3275, 0.1169], ["W", 0.8475, 0.9941, 0.0523], ["Se", 0.5133, 0.6604, 0.9855], ["Se", 0.5113, 0.6602, 0.1168], ["W", 0.6794, 0.1625, 0.0521], ["Se", 0.3443, 0.8277, 0.9861], ["Se", 0.3454, 0.8257, 0.115], ["W", 0.8454, 0.4939, 0.0515], ["Se", 0.513, 0.1607, 0.9856], ["Se", 0.5112, 0.1603, 0.1173], ["W", 0.0117, 0.8266, 0.0519], ["Se", 0.6791, 0.4938, 0.9857], ["Se", 0.6783, 0.493, 0.1174], ["W", 0.0126, 0.3272, 0.0513], ["Se", 0.6831, 0.9977, 0.9876], ["Se", 0.6782, 0.9936, 0.1173], ["O", 0.0188, 0.9032, 0.5156], ["Hf", 0.2641, 0.3387, 0.5875], ["Hf", 0.8281, 0.3768, 0.3618], ["O", 0.6005, 0.2949, 0.6332], ["Hf", 0.0964, 0.9407, 0.7961], ["O", 0.8029, 0.9349, 0.881], ["N", 0.9475, 0.6281, 0.5645], ["O", 0.1132, 0.9546, 0.7119], ["Hf", 0.9555, 0.9684, 0.6869], ["O", 0.772, 0.1437, 0.4944], ["Al", 0.3724, 0.8802, 0.2855], ["N", 0.4499, 0.3484, 0.5586], ["O", 0.1326, 0.0995, 0.8365], ["O", 0.9554, 0.7849, 0.8412], ["O", 0.7217, 0.3878, 0.5335], ["O", 0.4175, 0.7014, 0.39], ["Hf", 0.5089, 0.1188, 0.8125], ["O", 0.4415, 0.1801, 0.4627], ["Hf", 0.6356, 0.1504, 0.6695], ["Hf", 0.448, 0.1492, 0.3802], ["Hf", 0.8377, 0.3159, 0.5489], ["Al", 0.6996, 0.0016, 0.8603], ["Hf", 0.3573, 0.9756, 0.4957], ["Al", 0.4774, 0.862, 0.4231], ["O", 0.9961, 0.9366, 0.6121], ["N", 0.3527, 0.262, 0.3635], ["N", 0.6219, 0.8542, 0.799], ["O", 0.9471, 0.5102, 0.8057], ["N", 0.742, 0.9207, 0.5754], ["Hf", 0.3272, 0.6135, 0.6804], ["O", 0.3001, 0.6435, 0.8324], ["O", 0.3915, 0.9234, 0.8246], ["Hf", 0.2172, 0.5908, 0.3705], ["Al", 0.4481, 0.8087, 0.8277], ["O", 0.4838, 0.5257, 0.8338], ["O", 0.9597, 0.401, 0.6131], ["Al", 0.4467, 0.3269, 0.4873], ["O", 0.9668, 0.0432, 0.3743], ["O", 0.4963, 0.8355, 0.2932], ["O", 0.9916, 0.4229, 0.4995], ["O", 0.5102, 0.648, 0.6948], ["O", 0.8788, 0.2463, 0.3823], ["O", 0.3602, 0.0141, 0.3187], ["Hf", 0.9951, 0.6118, 0.4831], ["O", 0.2706, 0.4939, 0.5321], ["O", 0.8391, 0.132, 0.8079], ["Al", 0.5825, 0.4314, 0.7965], ["O", 0.8528, 0.9522, 0.4733], ["N", 0.6299, 0.1156, 0.751], ["O", 0.0244, 0.358, 0.7654], ["O", 0.2596, 0.0297, 0.5553], ["O", 0.6334, 0.2502, 0.3564], ["O", 0.1627, 0.5882, 0.443], ["O", 0.1646, 0.0157, 0.4207], ["Hf", 0.9367, 0.0078, 0.5494], ["O", 0.2783, 0.5135, 0.7517], ["Hf", 0.9606, 0.87, 0.4407], ["O", 0.4999, 0.0689, 0.5539], ["O", 0.5727, 0.5944, 0.3505], ["O", 0.0828, 0.2037, 0.5639], ["Hf", 0.7836, 0.8144, 0.8231], ["Hf", 0.676, 0.478, 0.5926], ["O", 0.312, 0.7554, 0.7274], ["O", 0.7612, 0.821, 0.6902], ["O", 0.8236, 0.3133, 0.7015], ["O", 0.5559, 0.4647, 0.443], ["O", 0.185, 0.3529, 0.8446], ["O", 0.8133, 0.782, 0.3811], ["O", 0.3028, 0.2252, 0.645], ["Hf", 0.0092, 0.3293, 0.6822], ["O", 0.2131, 0.4206, 0.6465], ["Hf", 0.259, 0.8915, 0.7062], ["Hf", 0.411, 0.4474, 0.3883], ["O", 0.311, 0.0421, 0.7629], ["N", 0.7932, 0.5526, 0.6635], ["Hf", 0.7225, 0.993, 0.7414], ["N", 0.477, 0.8557, 0.4961], ["Hf", 0.6369, 0.0026, 0.543], ["Hf", 0.6711, 0.6051, 0.7035], ["Hf", 0.7336, 0.5842, 0.4045], ["Hf", 0.6084, 0.7916, 0.336], ["N", 0.9237, 0.9543, 0.7738], ["Hf", 0.4156, 0.1707, 0.5977], ["Hf", 0.096, 0.8384, 0.5735], ["O", 0.6524, 0.1296, 0.8616], ["O", 0.7348, 0.1587, 0.5996], ["Hf", 0.0381, 0.1781, 0.7921], ["Hf", 0.8362, 0.0864, 0.4241], ["O", 0.0544, 0.8884, 0.3215], ["Al", 0.9109, 0.6428, 0.7986], ["O", 0.0235, 0.4987, 0.3275], ["Hf", 0.1492, 0.4024, 0.4685], ["O", 0.2314, 0.748, 0.3244], ["Hf", 0.9709, 0.5784, 0.6402], ["O", 0.6792, 0.3485, 0.8029], ["O", 0.0883, 0.7454, 0.7663], ["O", 0.6218, 0.9581, 0.6718], ["N", 0.7377, 0.6158, 0.7827], ["O", 0.3294, 0.8843, 0.2212], ["Hf", 0.612, 0.7872, 0.6298], ["Al", 0.322, 0.5031, 0.816], ["O", 0.648, 0.9347, 0.3957], ["N", 0.4108, 0.7302, 0.6101], ["Al", 0.912, 0.9018, 0.3282], ["Hf", 0.1633, 0.1841, 0.3998], ["Hf", 0.1401, 0.5878, 0.7727], ["Hf", 0.1898, 0.8767, 0.3656], ["N", 0.3778, 0.9477, 0.4153], ["N", 0.9283, 0.1277, 0.6999], ["N", 0.2023, 0.7761, 0.5227], ["O", 0.4148, 0.0533, 0.6662], ["O", 0.6269, 0.6181, 0.6124], ["O", 0.0592, 0.7529, 0.4211], ["O", 0.5359, 0.8587, 0.8902], ["N", 0.4326, 0.2627, 0.8122], ["Hf", 0.8125, 0.2959, 0.7831], ["Hf", 0.328, 0.6986, 0.5385], ["O", 0.0349, 0.2049, 0.4546], ["Hf", 0.3477, 0.2253, 0.7279], ["O", 0.8409, 0.676, 0.4689], ["O", 0.8414, 0.4807, 0.4245], ["O", 0.2961, 0.3245, 0.4621], ["O", 0.0976, 0.5465, 0.694], ["N", 0.2144, 0.4142, 0.3858], ["O", 0.1922, 0.2384, 0.7419], ["O", 0.1325, 0.7802, 0.6456], ["O", 0.5199, 0.4146, 0.727], ["O", 0.785, 0.5322, 0.3315], ["N", 0.7728, 0.8747, 0.2881], ["H", 0.7771, 0.9163, 0.2524], ["H", 0.2787, 0.9285, 0.2137], ["H", 0.7318, 0.5357, 0.3028], ["H", 0.0316, 0.5731, 0.3065], ["H", 0.3459, 0.2334, 0.8331], ["H", 0.4938, 0.5231, 0.8717], ["H", 0.4873, 0.8802, 0.916], ["H", 0.2056, 0.3077, 0.8723]]}, "structure_after_r2scan": {"lattice_angstrom": [[11.424, 0.0, 0.0], [-5.712, 9.894, 0.0], [0.0, 0.0, 25.333]], "sites_fractional": [["W", 0.2263, 0.6918, 0.0534], ["Se", 0.8944, 0.3598, 0.9866], ["Se", 0.8951, 0.3603, 0.1185], ["W", 0.3947, 0.0279, 0.0536], ["Se", 0.0613, 0.6933, 0.9867], ["Se", 0.0607, 0.6926, 0.1193], ["W", 0.2273, 0.1931, 0.0524], ["Se", 0.8959, 0.8598, 0.9866], ["Se", 0.8943, 0.8597, 0.1187], ["W", 0.395, 0.5271, 0.0525], ["Se", 0.0611, 0.193, 0.9861], ["Se", 0.0612, 0.1931, 0.1185], ["W", 0.5622, 0.8597, 0.0521], ["Se", 0.2278, 0.5269, 0.9867], ["Se", 0.2281, 0.5258, 0.1189], ["W", 0.5614, 0.3595, 0.0525], ["Se", 0.2279, 0.026, 0.987], ["Se", 0.2274, 0.0272, 0.1189], ["W", 0.7282, 0.6933, 0.0525], ["Se", 0.3946, 0.3601, 0.9864], ["Se", 0.3946, 0.36, 0.1182], ["W", 0.8954, 0.0266, 0.0524], ["Se", 0.562, 0.693, 0.9862], ["Se", 0.5617, 0.6936, 0.1184], ["W", 0.7276, 0.1939, 0.0529], ["Se", 0.3912, 0.8599, 0.989], ["Se", 0.3966, 0.8594, 0.1182], ["W", 0.8949, 0.527, 0.0526], ["Se", 0.5606, 0.1925, 0.9867], ["Se", 0.5617, 0.1942, 0.1193], ["W", 0.0612, 0.8592, 0.0531], ["Se", 0.7281, 0.5266, 0.9864], ["Se", 0.7279, 0.5265, 0.1184], ["W", 0.0615, 0.3596, 0.0525], ["Se", 0.7295, 0.0287, 0.9873], ["Se", 0.7282, 0.0263, 0.1184], ["O", 0.0037, 0.8936, 0.5162], ["Hf", 0.2503, 0.3319, 0.5869], ["Hf", 0.8088, 0.3664, 0.361], ["O", 0.6018, 0.296, 0.6276], ["Hf", 0.0916, 0.9317, 0.7968], ["O", 0.8057, 0.9318, 0.8793], ["N", 0.924, 0.6212, 0.5679], ["O", 0.1215, 0.9671, 0.7104], ["Hf", 0.9483, 0.9622, 0.688], ["O", 0.7565, 0.1312, 0.4947], ["Al", 0.3452, 0.8643, 0.2842], ["N", 0.43, 0.3409, 0.5552], ["O", 0.1296, 0.0921, 0.8369], ["O", 0.9464, 0.7738, 0.8408], ["O", 0.7241, 0.3885, 0.5301], ["O", 0.396, 0.69, 0.39], ["Hf", 0.5017, 0.1113, 0.8129], ["O", 0.4192, 0.1678, 0.4615], ["Hf", 0.629, 0.1515, 0.6695], ["Hf", 0.4271, 0.1368, 0.3792], ["Hf", 0.8247, 0.3033, 0.5495], ["Al", 0.7036, 0.0, 0.8577], ["Hf", 0.3406, 0.9654, 0.4963], ["Al", 0.4572, 0.8504, 0.4227], ["O", 0.9802, 0.9273, 0.6123], ["N", 0.3321, 0.2496, 0.3611], ["N", 0.6173, 0.8475, 0.7994], ["O", 0.9401, 0.5032, 0.8058], ["N", 0.7262, 0.9096, 0.5741], ["Hf", 0.3149, 0.6045, 0.6804], ["O", 0.2989, 0.6386, 0.8335], ["O", 0.3935, 0.9197, 0.8322], ["Hf", 0.1956, 0.5772, 0.369], ["Al", 0.4484, 0.8035, 0.8315], ["O", 0.4759, 0.5123, 0.8341], ["O", 0.9446, 0.394, 0.6142], ["Al", 0.4267, 0.3171, 0.4846], ["O", 0.9455, 0.0377, 0.3715], ["O", 0.47, 0.8199, 0.2921], ["O", 0.9785, 0.4151, 0.5014], ["O", 0.4972, 0.6367, 0.6935], ["O", 0.8628, 0.2419, 0.3856], ["O", 0.339, 0.0006, 0.3183], ["Hf", 0.971, 0.5966, 0.4849], ["O", 0.2551, 0.4854, 0.5304], ["O", 0.8341, 0.1185, 0.8054], ["Al", 0.5711, 0.4199, 0.7944], ["O", 0.8394, 0.9446, 0.4729], ["N", 0.619, 0.1057, 0.7508], ["O", 0.0155, 0.3479, 0.7666], ["O", 0.2481, 0.0197, 0.5578], ["O", 0.6135, 0.2381, 0.3573], ["O", 0.139, 0.5734, 0.4407], ["O", 0.1436, 0.0057, 0.4198], ["Hf", 0.9221, 0.9994, 0.5495], ["O", 0.2685, 0.5062, 0.7523], ["Hf", 0.9424, 0.8572, 0.442], ["O", 0.4885, 0.0655, 0.5525], ["O", 0.5551, 0.5859, 0.3503], ["O", 0.0678, 0.1967, 0.563], ["Hf", 0.7789, 0.8065, 0.8225], ["Hf", 0.6941, 0.4941, 0.5906], ["O", 0.3025, 0.7494, 0.7277], ["O", 0.7492, 0.8162, 0.6912], ["O", 0.8138, 0.305, 0.7035], ["O", 0.5379, 0.4518, 0.4404], ["O", 0.1806, 0.3446, 0.8443], ["O", 0.797, 0.7725, 0.3815], ["O", 0.2947, 0.2243, 0.6432], ["Hf", 0.9979, 0.32, 0.6837], ["O", 0.1987, 0.4142, 0.6462], ["Hf", 0.2548, 0.8884, 0.7055], ["Hf", 0.3907, 0.4354, 0.3861], ["O", 0.3033, 0.0239, 0.767], ["N", 0.7877, 0.5481, 0.6648], ["Hf", 0.7103, 0.9826, 0.7394], ["N", 0.4575, 0.8475, 0.4961], ["Hf", 0.6202, 0.9923, 0.5432], ["Hf", 0.6566, 0.5939, 0.7032], ["Hf", 0.7151, 0.5739, 0.4034], ["Hf", 0.5849, 0.7802, 0.335], ["N", 0.9224, 0.9448, 0.7728], ["Hf", 0.412, 0.1761, 0.5954], ["Hf", 0.0823, 0.8332, 0.575], ["O", 0.6644, 0.1359, 0.8574], ["O", 0.7213, 0.1463, 0.6001], ["Hf", 0.0353, 0.1714, 0.7927], ["Hf", 0.8182, 0.0758, 0.4235], ["O", 0.0353, 0.8802, 0.3224], ["Al", 0.9009, 0.6332, 0.7972], ["O", 0.002, 0.4834, 0.3251], ["Hf", 0.1316, 0.3922, 0.4671], ["O", 0.2074, 0.7348, 0.3242], ["Hf", 0.9653, 0.5733, 0.6431], ["O", 0.6699, 0.3407, 0.8036], ["O", 0.0774, 0.7375, 0.7642], ["O", 0.6069, 0.9514, 0.6708], ["N", 0.7273, 0.6063, 0.7812], ["O", 0.2907, 0.863, 0.2208], ["Hf", 0.6015, 0.7811, 0.6302], ["Al", 0.3168, 0.4965, 0.816], ["O", 0.6288, 0.9231, 0.3955], ["N", 0.398, 0.7224, 0.6098], ["Al", 0.8916, 0.8918, 0.3282], ["Hf", 0.1423, 0.1737, 0.3972], ["Hf", 0.1335, 0.582, 0.7741], ["Hf", 0.1684, 0.864, 0.3662], ["N", 0.357, 0.9356, 0.4152], ["N", 0.9156, 0.1176, 0.6984], ["N", 0.1814, 0.7619, 0.5237], ["O", 0.4073, 0.065, 0.6696], ["O", 0.6229, 0.6142, 0.6124], ["O", 0.0408, 0.7416, 0.4229], ["O", 0.5463, 0.8679, 0.8925], ["N", 0.4218, 0.251, 0.8091], ["Hf", 0.802, 0.2842, 0.7869], ["Hf", 0.3114, 0.6878, 0.5385], ["O", 0.0179, 0.1947, 0.4534], ["Hf", 0.334, 0.2053, 0.7251], ["O", 0.8201, 0.663, 0.4696], ["O", 0.8256, 0.4736, 0.4226], ["O", 0.2786, 0.3173, 0.4587], ["O", 0.089, 0.5391, 0.6959], ["N", 0.1937, 0.4012, 0.3831], ["O", 0.1837, 0.2287, 0.7406], ["O", 0.1235, 0.7756, 0.6465], ["O", 0.5083, 0.4007, 0.7248], ["O", 0.7628, 0.519, 0.3303], ["N", 0.751, 0.863, 0.2881], ["H", 0.7562, 0.9071, 0.2528], ["H", 0.2432, 0.9121, 0.2168], ["H", 0.7087, 0.5204, 0.3014], ["H", 0.0113, 0.555, 0.302], ["H", 0.3326, 0.2169, 0.8288], ["H", 0.4758, 0.4893, 0.8709], ["H", 0.5007, 0.9048, 0.9128], ["H", 0.2027, 0.2986, 0.8712]]}, "definitions": "The barrier for holes is the channel's valence edge less the insulator's, and that for electrons is the insulator's conduction edge less the channel's. By our own rule, the glass's valence edge passes over one filled level for every 20 anions, which in oxides usually puts it 0.2 to 0.7 eV under the highest, and with nitrogen can put it further. Its conduction edge passes over up to as many empty levels that are spread over fewer than ten atoms.", "run_times": ["r²SCAN and HSE06 on the channel in our DFT code, 2 runs (3 to 12 atoms): 24 to 45 s each on 16 vCPUs (AMD EPYC, Intel Xeon).", "melt, quench and vibrations of the glass with PET-MAD, 6 runs (109 atoms): 2,021 to 3,197 s each on 4 vCPUs (AMD EPYC).", "r²SCAN relaxation of the glass in our DFT code, 6 runs (109 atoms): 165 to 440 s each on 16 vCPUs (AMD EPYC).", "levels of the glass in our DFT code, once with HSE06 and twice with dielectric-dependent PBE0, 6 runs (109 atoms): 573 to 859 s each on 16 vCPUs (AMD EPYC, Intel Xeon).", "melt and quench of the film with PET-MAD, 16 runs (137 atoms): 1,731 to 6,063 s each on 4 vCPUs (AMD EPYC).", "relaxation of the sheet on the film with PET-MAD and D3, 16 runs (173 atoms): 442 to 648 s each on 4 vCPUs (AMD EPYC).", "r²SCAN+rVV10 relaxation of the stack in our DFT code, 16 runs (173 atoms): 139 to 261 s each on 16 vCPUs (AMD EPYC, Intel Xeon)."]}